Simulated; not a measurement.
{"formula": "K8ThMo6O24", "space_group": "P-1", "property": "orbital make-up of the electronic states", "method": {"name": "r²SCAN, with Löwdin's projections of the states", "program": "our DFT code", "known_error": "In our tests on 61 crystals, our DFT code and VASP agreed within 0.05 eV on a centre and 1 point on a share nine times in ten, but another choice of orbitals often changes a share by 10 to 60% of itself, and typically moves a centre by 0.1 eV, or by 0.3 for an early metal's d and 0.7 for a metal's p."}, "notes": ["Our DFT code projects the states on free atoms' orbitals, made orthogonal by Löwdin's method, and our own script averages over energy, so counts and shares are approximate.", "A shell's centre is the mean energy of the middle 80% of its filled states, over all its element's atoms, and its marks are the means around their 10% and 90% points. Its count includes its share of the bonds, so a formally empty shell has one too.", "What a shell has below the lowest energy that is counted, as in the 2s bands of N, O and F, is left out, so its count can be short.", "Energies are from the valence-band top, and states are counted down to −12 eV, or −17 for K 3p. A shell may have gaps between its marks, so its centre is a mean and needn't be a level. Weight in a distant band can pull a mark far out, and the centre too.", "The shares of the highest filled and the lowest empty state are means over any states that are degenerate with them. Those within 0.3 eV can differ, since a flatter band nearby can outweigh that state.", "In reality the 5f states of Th are much changed by spin–orbit coupling and by correlation, which are left out, so their figures are only a rough guide.", "The rest of the states lies in shells that aren't named, such as most elements' outer s, or in no orbital, as between the atoms. Most metals' empty p shells aren't projected on, so their neighbours' counts and shares take in part of that weight.", "The d shell of Th is wide enough to take in part of the neighbours' states, so its weight in the filled states can be too high.", "The f shell of Th is empty in the free atom, so its count is mixed in from other states, and its weight in the filled states depends much on the projection.", "r²SCAN puts the empty f levels of Th too low, so their share of the lowest empty states can be too high.", "These states are calculated without spin–orbit coupling, which would split Th 5f and Th 6d.", "The remaining notes are on the crystal's structure and ground state.", "In a wide-gap oxide of Ti, V, Nb, Ta, Mo or W, the gap in r²SCAN is typically 0 to 15% below the measured edge of absorption, by our tests."], "structure": {"cell": {"a": 10.254, "b": 10.264, "c": 14.49, "alpha": 75.76, "beta": 83.06, "gamma": 61.76}, "sites": [["K", "2i", 0.0053, 0.1436, 0.0447], ["K", "2i", 0.0099, 0.3458, 0.4591], ["K", "2i", 0.0202, 0.7476, 0.2471], ["K", "2i", 0.3105, 0.7046, 0.4521], ["K", "2i", 0.3241, 0.4867, 0.0496], ["K", "2i", 0.3274, 0.1804, 0.9582], ["K", "2i", 0.3319, 0.0764, 0.252], ["K", "2i", 0.3352, 0.9917, 0.5517], ["Th", "2i", 0.3057, 0.5687, 0.7495], ["Mo", "2i", -0.0014, 0.9482, 0.6483], ["Mo", "2i", 0.0015, 0.5516, 0.8543], ["Mo", "2i", 0.3258, 0.3872, 0.3436], ["Mo", "2i", 0.331, 0.8937, 0.8448], ["Mo", "2i", 0.3354, 0.2988, 0.6437], ["Mo", "2i", 0.3496, 0.7714, 0.1445], ["O", "2i", 0.003, 0.1213, 0.6045], ["O", "2i", 0.0041, 0.3757, 0.8956], ["O", "2i", 0.0386, 0.073, 0.2298], ["O", "2i", 0.0489, 0.5944, 0.7304], ["O", "2i", 0.1445, 0.0486, 0.4092], ["O", "2i", 0.1538, 0.3051, 0.1039], ["O", "2i", 0.1648, 0.5381, 0.8985], ["O", "2i", 0.1758, 0.3014, 0.611], ["O", "2i", 0.1764, 0.0252, 0.8962], ["O", "2i", 0.179, 0.793, 0.6294], ["O", "2i", 0.1942, 0.5168, 0.408], ["O", "2i", 0.2017, 0.787, 0.0851], ["O", "2i", 0.2499, 0.4279, 0.2315], ["O", "2i", 0.2969, 0.7404, 0.832], ["O", "2i", 0.3077, 0.7525, 0.266], ["O", "2i", 0.3262, 0.4826, 0.5995], ["O", "2i", 0.3421, 0.3002, 0.7672], ["O", "2i", 0.3648, 0.9895, 0.7341], ["O", "2i", 0.3538, 0.2052, 0.4019], ["O", "2i", 0.3741, 0.934, 0.1029], ["O", "2i", 0.4875, 0.8194, 0.9157], ["O", "2i", 0.4869, 0.4038, 0.8708], ["O", "2i", 0.4968, 0.1661, 0.5985], ["O", "2i", 0.5003, 0.3959, 0.3336]], "relaxed_in": "r²SCAN", "starting_structure": "a measured one from the Crystallography Open Database"}, "values": {"filled_shells": {"K 3p": {"electrons_per_atom": 6.0, "centre_eV": -10.72, "lower_mark_eV": -10.9, "upper_mark_eV": -10.5}, "Th 6d": {"electrons_per_atom": 1.3, "centre_eV": -2.83, "lower_mark_eV": -4.0, "upper_mark_eV": -1.2}, "Th 5f": {"electrons_per_atom": 0.6, "centre_eV": -1.65, "lower_mark_eV": -3.3, "upper_mark_eV": -0.6}, "Mo 4d": {"electrons_per_atom": 3.4, "centre_eV": -3.23, "lower_mark_eV": -3.8, "upper_mark_eV": -2.7}, "O 2p": {"electrons_per_atom": 4.8, "centre_eV": -1.53, "lower_mark_eV": -3.5, "upper_mark_eV": -0.2}}, "shares_within_0.3_eV_of_the_valence_band_top_percent": {"O 2p": 98, "the rest": 2}, "shares_within_0.3_eV_of_the_conduction_band_bottom_percent": {"Mo 4d": 55, "O 2p": 33, "Th 5f": 4, "Th 6d": 1, "the rest": 7}, "shares_of_the_highest_filled_state_percent": {"O 2p": 98, "the rest": 2}, "shares_of_the_lowest_empty_state_percent": {"Mo 4d": 55, "O 2p": 30, "Th 5f": 8, "Th 6d": 2, "the rest": 6}}, "ground_state": {"method": "r²SCAN", "program": "our DFT code", "energy_above_hull_meV_per_atom": 2, "magnetic_order": "none"}, "notes_on_the_results": {"notes": ["The highest energy at which K 3p holds most of the states is −10.42 eV, and the next band begins 6.30 eV above that."]}, "run_times": {"this_property": ["Our DFT code, r²SCAN single point with density of states (78 atoms, 3×3×3 k-mesh, 168-point k-mesh for the density of states): 21 min on 16 vCPUs (Intel Xeon)."]}}